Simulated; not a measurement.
{"formula": "RhBr3", "space_group": "C2/m", "property": "relaxed structure and formation energy", "method": {"name": "r²SCAN+rVV10", "program": "dft", "known_error": "On layered crystals in our tests, it missed measured formation enthalpies by 0.08 eV per atom and volumes by 1.9% on average. Its competing phases and elements may have used any of our builds. Put on one zero, their energies agreed within 0.13 meV per atom in nine of ten, but about one magnetic run in fifty ended in another state."}, "notes": ["A learned potential took the relaxation's first steps, and DFT finished it. No distortion of lower symmetry was looked for, except any that an order of spins or orbitals brings, so the crystal may be unstable against one.", "The hull is built from a list of measured and predicted phases of these elements, in the same method. Most of those were relaxed by a learned potential and then loosely by DFT, which in a few left the potential's cell as it was.", "In our tests the cohesive energies of 22 transition metals missed by 0.4 eV per atom on average, and a compound carries its elements' errors in proportion.", "A label such as Br1 counts that element's sites, in the structure's order.", "The formation energy is relative to fcc Rh and solid Br₂.", "The list of phases keeps few compounds that are far from stable, so others may well be bound, and the lowest mixture would then be lower.", "Our list of phases has no other structure of this formula, so none was compared.", "In our tests on compounds of Rh, Ir, Pd, Pt or Au with oxygen or a halogen, the gap in r²SCAN+rVV10 was typically 30 to 50% narrower than HSE06's, which may itself be too wide."], "values": {"formation_energy_eV_per_atom": -0.563, "energy_above_hull_meV_per_atom": 0, "cohesive_energy_eV_per_atom": 3.13, "band_gap_eV": 1.42, "gap_is_direct": false, "least_direct_gap_eV": 1.55, "density_g_per_cm3": 5.5, "volume_Å3_per_atom": 25.85, "magnetic_order": "none", "dimensions_of_bonding": 2, "is_polar": false, "nearest_neighbours_Å": {"Rh–Br": 2.48}, "neighbours": {"Rh": "6 Br (4 at 2.48 and 2 at 2.49 Å) [RhBr₆ octahedron, angles 86 to 92°]", "Br1": "2 Rh at 2.49 Å (94° apart)", "Br2": "2 Rh at 2.48 Å (94° apart)"}, "shortest_distances_of_other_pairs_Å": {"Rh–Rh": 3.63}, "lowest_mixture_of_other_formulas": [{"formula": "Br2", "share_of_atoms": 0.75}, {"formula": "Rh", "share_of_atoms": 0.25}], "energy_above_that_mixture_meV_per_atom": -563}, "measured": ["Measured: density 5.56 g/cm³ (monoclinic).", "Measured: formation enthalpy -209.3 kJ/mol (298 K).", "Measured: formation enthalpy -50 kcal/mol (298 K)."], "structure": {"cell": {"a": 6.297, "b": 10.908, "c": 6.337, "beta": 108.15}, "sites": [["Rh", "4g", 0, 0.1666, 0], ["Br", "4i", 0.2235, 0, 0.2348], ["Br", "8j", 0.2472, 0.3254, 0.2325]], "relaxed_in": "r²SCAN+rVV10", "before_relaxation": {"source": "a calculated one from the Materials Project", "space_group": "C2/m", "cell": {"a": 6.354, "b": 11.001, "c": 6.541, "beta": 108.23}, "sites": [["Rh", "4g", 0, 0.1666, 0], ["Br", "4i", 0.2212, 0, 0.2265], ["Br", "8j", 0.2487, 0.3239, 0.2257]]}}, "notes_on_the_results": {"notes": ["Through its 6 Br, Rh shares edges with 3 Rh.", "The strongest bonds, judged by their lengths, form layers, and the shortest contact between those is Br–Br at 3.76 Å.", "The relaxed crystal is itself among the listed phases, one from the Materials Project, and the Materials Project or the COD lists a sample in its space group.", "No moments survive from a start with parallel spins.", "The band gap is indirect, from the zone-boundary point k = (0, 1, 0) to a point near k = (0.17, 1, 0.35). The least direct gap lies at the zone-boundary point k = (0, 1, 0). Here k is in the reciprocal axes of the conventional cell."]}, "run_times": {"relaxation_and_ground_state": ["r²SCAN+rVV10 single point (8 atoms, 36 k-points, spin-polarised): 15 s on 4 vCPUs (Intel Xeon).", "r²SCAN+rVV10 relaxation (8 atoms, 36 k-points, 7 steps): 9 s on 4 vCPUs (AMD EPYC).", "r²SCAN+rVV10 relaxation (8 atoms, 192 k-points, 4 steps): 10 s on 16 vCPUs (AMD EPYC).", "r²SCAN+rVV10 single point with band energies (8 atoms, 45 k-points, bands at 119 k-points): 9 s on 16 vCPUs (AMD EPYC).", "r²SCAN+rVV10 single point with band energies, 2 runs (8 atoms, 45 k-points): 11 s (bands at 17 k-points) and 12 s (bands at 32 k-points) on 4 vCPUs (AMD EPYC).", "Together these used 8.2 vCPU-minutes."]}}